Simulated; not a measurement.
{"formula": "LiFeO2", "space_group": "I4_1/amd", "property": "magnetic ordering temperature, exchange couplings and magnons", "method": {"name": "r²SCAN linear response, with a classical Monte Carlo", "program": "The DFT code and UppASD 6.0.2"}, "notes": ["These values belong to the calculated collinear order, which may well not be the real one, and another order would have others.", "The spins are turned slightly, with all the electrons free to relax, and the energy is mapped on E = −Σ J e·e over pairs of unit vectors, so a positive J favours parallel spins.", "The response leaves out the U with which the crystal was relaxed.", "The model leaves out anisotropy, which can hold a collinear order against a small gain.", "The Curie–Weiss temperature is much rougher than an ordering temperature, and can have the wrong sign where couplings compete.", "A coupling's neighbours are the number of such pairs that an atom of its first site has, on average.", "With the same couplings, quantum spins S would have mean-field and Curie–Weiss temperatures (S + 1)/S times as large as these classical ones.", "The remaining notes are on the crystal's structure and ground state.", "In our tests on oxides, the gap in r²SCAN with a U missed measured ones by 0.5 eV on average, and was about as often too wide as too narrow.", "r²SCAN+U can choose the wrong magnetic order, or give one to a crystal that really has none."], "values": {"neel_temperature_K": null, "mean_field_temperature_K": 704, "curie_weiss_temperature_K": -608, "model_keeps_the_order": false, "magnon_bandwidth_meV": null, "mean_spins_with_what_they_induce_μB": {"Fe": 4.77}, "chief_couplings": [{"pair": "Fe–Fe", "distance_Å": 2.98, "neighbours": 4, "spins": "half opposed", "J_meV": 4.1}, {"pair": "Fe–Fe", "distance_Å": 4.05, "neighbours": 4, "spins": "opposed", "J_meV": -43.8}, {"pair": "Fe–Fe", "distance_Å": 5.03, "neighbours": 8, "spins": "half opposed", "J_meV": {"from": 0.24, "to": 0.42}}, {"pair": "Fe–Fe", "distance_Å": 6.46, "neighbours": 4, "spins": "half opposed", "J_meV": -1.3}]}, "structure": {"origin_choice": 2, "cell": {"a": 4.05, "c": 8.733}, "sites": [["Li", "4a", 0, 0.75, 0.125], ["Fe", "4b", 0, 0.25, 0.375], ["O", "8e", 0, 0.25, 0.1433]], "relaxed_in": "r²SCAN+U (U = 2.5 eV on Fe)", "starting_structure": "a calculated one from the Materials Project"}, "measured": ["The measured magnetic order is antiferromagnetic, from the magnetic susceptibility (Anderson et al., Journal of Physics and Chemistry of Solids, 1965).", "The measured Néel temperature is 295 K, from the magnetic susceptibility (Anderson et al., Journal of Physics and Chemistry of Solids, 1965).", "A real order can be non-collinear, or repeat over a longer distance than any of the few arrangements that are calculated."], "ground_state": {"method": "r²SCAN+U", "program": "dft", "energy_above_hull_meV_per_atom": 0, "magnetic_order": "antiferromagnetic"}, "notes_on_the_results": {"notes": ["In this calculation it is an insulator. The moment on O (0.13 μB) counts as induced, and not as a spin. Induced moments are by Hirshfeld's partitioning.", "All of one atom's couplings add up to: Fe +184 meV. In such a sum each counts as positive where it favours this order. The model fades them out between 7 and 14 Å, and each sum is of the faded ones, though the chief couplings are given whole. In the model, parallel spins lie 170 meV per spin above this order, with the structure held.", "Cooling periodic samples in UppASD finds nothing that counts as another order, but minimising the model's energy in our own scripts finds a coplanar state, such as a spiral, 0.27 meV per spin below this order. That gain is 0.3% of that state's energy. In that state the Fe–Fe pairs at 2.98 Å that are opposed in this order have a mean cosine of +0.04, and the Fe–Fe pairs at 2.98 Å that are parallel in this order have a mean cosine of +0.04.", "In a classical Monte Carlo (UppASD) a sample that wasn't shaped for the lower state orders at 196 K, against 704 K in mean field. Since that state isn't the collinear order that was calculated, only the mean-field figure, which is nearly the same for both, is given as a value. In two directions or three the order has next to no stiffness against a slow twist, since its couplings are weak there, or cancel. The Monte Carlo's figure then rests on what little holds the order together, and on the shape of the sample that was simulated, so it isn't given as a value. Whether and where the real crystal orders would also depend on quantum fluctuations and on the anisotropy, which is left out.", "The response is on a k-mesh of 150 points, with a smearing of 0.05 eV.", "For Cr, Mn, Fe and Ni, r²SCAN's couplings are usually too strong (judging by Alaei et al., arXiv:2504.15764). Classical spins order too low, which partly hides that in the temperature."]}, "run_times": {"this_property": ["r²SCAN single point (16 atoms, 5×5×5 k-mesh, spin-polarised, light settings): 9 s on 16 vCPUs (AMD EPYC).", "r²SCAN single point with exchange couplings (16 atoms, 150 k-points, spin-polarised): 3.8 min on 16 vCPUs (Intel Xeon).", "UppASD, classical Heisenberg Monte Carlo temperature scan with the model's ground state and spin waves (4 spins and 636 couplings per cell, supercells of some thousands of spins): 3.9 min on 2 vCPUs (AMD EPYC).", "Together these used 70 vCPU-minutes."]}}